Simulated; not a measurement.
{"formula": "CaCo3Si2", "space_group": "P6/mmm", "property": "surface energy and work function", "of": {"face": "(1 0 -1 0)", "termination": "half a plane of CaCo, with Si at 1.50 Å beneath it as cut"}, "method": {"name": "r²SCAN on a slab", "program": "dft"}, "notes": ["The cut leaves half of one plane on each side, and a face that ends in a whole plane can have very different values.", "The cut breaks 33.3 Ca–Co (3.11 to 3.14 Å), 16.7 Ca–Si (2.97 to 3.02 Å), 11.1 Co–Co (2.60 Å), 11.1 Co–Si (2.31 Å) and 5.6 Ca–Ca (3.51 Å) bonds per nm², for the two new faces together.", "The slab is bare and stoichiometric. A learned potential (PET-OMat) chose its cut and starting positions, from which r²SCAN relaxed it, with its middle held.", "The remaining notes are on the crystal's structure and ground state.", "r²SCAN puts the magnetic metals Cr, Fe and Co too low in energy beside many of their compounds, so one that has been made can seem unstable, most of all where that element is among its competing phases.", "r²SCAN can give a metal moments that are too large, or that the real one lacks, and can choose the wrong order."], "caution": "Some of these results are doubtful; see the notes after them.", "values": {"surface_energy_J_per_m2": null, "work_function_eV": null}, "structure": {"cell": {"a": 5.172, "c": 3.512}, "sites": [["Ca", "1a", 0, 0, 0], ["Co", "3g", 0.5, 0, 0.5], ["Si", "2c", "1/3", "2/3", 0]], "relaxed_in": "r²SCAN", "starting_structure": "a calculated one from the Alexandria database", "slab": {"atoms": 36, "thickness_A": 13.6, "surface_cell": {"a": 5.13, "b": 7.02, "gamma": 90.0}}}, "ground_state": {"method": "r²SCAN", "program": "dft", "energy_above_hull_meV_per_atom": 86, "magnetic_order": "antiferromagnetic"}, "notes_on_the_results": {"notes": ["The slab, or the cell that it's set against, may not have kept the crystal's state of spins and orbitals. So its figures are unreliable, and none is given as a value.", "The remaining notes are on the crystal's structure and ground state.", "In its magnetic order, a distortion strains the crystal by up to 0.9%, which is averaged out in the structure that is given."], "on_the_method": {"known_error": "None applies, since it gives no value."}}, "run_times": {"this_property": ["The learned potential PET-OMat, first guess at the structure, which DFT may not use (12 atoms): 7 s on 4 vCPUs (AMD EPYC).", "The learned potential PET-OMat, screening and relaxations of candidate slabs, 3 runs (at most 96 atoms): from 1.9 min (1 face) to 5.8 min (11 faces) on 16 vCPUs, summing to 9.8 min.", "r²SCAN relaxation in a fixed cell, 6 runs (spin-polarised, cell with vacuum): from 2.0 min (36 atoms, 48 k-points, 5 steps) to 21 min (60 atoms, 25 k-points, 7 steps) on 16 vCPUs, summing to 53 min.", "r²SCAN single point, 10 runs (spin-polarised): from 62 s (12 atoms, 1,210 k-points) to 14 min (60 atoms, 49 k-points, cell with vacuum) on 16 vCPUs, summing to 48 min.", "Together these used 30 vCPU-hours.", "These runs were for 6 cuts of its faces together."]}}